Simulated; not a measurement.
{"formula": "Sc4InSbN2", "space_group": "P-6m2", "property": "optical response and colour of a metal", "method": {"name": "r²SCAN", "program": "dft", "known_error": "In our tests on 21 metals, its reflectance near 633 nm missed the measured one by 4 percentage points in the median, but by 19 to 28 in copper, TiN and AuAl₂, and in an earlier test by 38 in VN."}, "notes": ["The spectrum is that of independent particles, without local fields or spin–orbit coupling. The free electrons' damping isn't calculated, but taken as 0.1 eV. The transitions between bands are smeared by 0.1 eV, and their lifetimes, which would smooth peaks and dips, are left out.", "The lowest plasmon is taken as the first energy at which ε₁ rises through zero with an ε₂ under 2, or under 5 if that zero is sharp. The strongest peak of energy loss can lie far higher. Over 8 eV ε₁ often grazes zero, so the plasmon can be many eV wide, and another zero could have counted. Its energy hasn't been tested against measurement."], "values": {"unscreened_plasma_energy_of_free_electrons_eV": 3.88, "least_unscreened_plasma_energy_over_polarisations_eV": 1.9, "polarisation_of_plasmon_and_onset": "across c", "lowest_plasmon_eV": 13.55, "interband_onset_eV": null, "reflectance_percent": {"450 nm": 41, "550 nm": 55, "633 nm": 63, "650 nm": 63}, "permittivity_at_633_nm": {"ε1": -6.5, "ε2": 11}, "dip_in_reflectance": {"wavelength_nm": 400, "reflectance_percent": 37}, "interband_ε2": {"0.5 eV": 44, "0.75 eV": 45, "1 eV": 52, "1.25 eV": 27, "1.5 eV": 19, "2 eV": 10, "3 eV": 8.2, "5 eV": 7.4}, "plasmonic_quality_−ε1/ε2_at_633_nm": 0.6, "colour_CIELAB": {"L*": 79, "a*": 3, "b*": 15, "C*": 15}, "sunlight_absorbed_by_an_opaque_piece_percent": 42, "daylight_through_a_10_nm_film_percent": 39, "width_of_hyperbolic_range_eV": 0.0, "absorption_of_a_small_sphere_in_water_um2_per_um3": {"400 to 700 nm": 23, "700 to 1350 nm": 4.5}, "mean_interband_ε2_from_800_to_2500_nm": 39}, "structure": {"cell": {"a": 3.306, "c": 14.374}, "sites": [["Sc", "2g", 0, 0, 0.337], ["Sc", "2h", "1/3", "2/3", 0.1728], ["In", "1a", 0, 0, 0], ["Sb", "1d", "1/3", "2/3", 0.5], ["N", "2i", "2/3", "1/3", 0.2561]], "relaxed_in": "r²SCAN", "starting_structure": "a calculated one from the Open Quantum Materials Database"}, "ground_state": {"method": "r²SCAN", "program": "dft", "energy_above_hull_meV_per_atom": 138, "magnetic_order": "none"}, "notes_on_the_results": {"notes": ["A reflectance is a flat surface's at normal incidence, and the colour is that of its mirror reflection in daylight. They and ε are means over polarisations. The film is free-standing, and the sunlight is AM1.5G. The sphere is far smaller than the wavelength, and a value for a range is a mean over photon energy. The dip is the lowest clear local minimum from 390 to 750 nm, and its place is only rough.", "The crystal is so anisotropic that the film is calculated from the whole tensor of ε, and not from its mean. The film's value is the daylight that passes through flat grains which are much wider than the wavelength, averaged over all their orientations, for unpolarised light that falls face on. A single crystal 10 nm thick would pass 36 to 43%, depending on its orientation. A film whose grains are far smaller than its thickness would pass 40%, by Bruggeman's effective medium. We haven't tested either model of the grains against a measured film, and grains of a size between them can give a value outside both.", "The free electrons' plasma energy is 3.88 eV (4.6 across c and 1.9 along c). The plasmon is given for light polarised across c, where the crystal conducts best. That polarisation's ε₁ first rises through zero at 0.67 eV, but with an ε₂ of 62 that is too damped to count as a plasmon. The lowest zero that is sharp, or has little loss, is the plasmon at 13.55 eV.", "Up to 8 eV, the mean ε₂ of the transitions between bands has local peaks of 57 at 0.9 eV, 10 at 3.3 eV and 9.3 at 5.3 eV. For light polarised across c, the ε₂ of the transitions between bands is already over 1 at 0.3 eV, the lowest energy that is looked at, so no onset is given. A clear window, in which it stays under 1 just above the plasmon, is looked for only where the plasmon lies under 5 eV.", "At 633 nm, by axis, ε is −14 + 11i across c and 8.5 + 11i along c. Depending on the polarisation, it reflects 75% across c and 38% along c, a contrast of 37 points.", "Between 0.5 and 5 eV, a small sphere of it in water absorbs with its most prominent peak at 3.60 eV, where its cross-section for each volume is 45 μm² per μm³ and ε is −0.62 + 5.9i for the polarisation that absorbs most. By 5 eV that cross-section has risen further, to 57. The sphere's plasmon needs ε₁ near −3.5 and a small ε₂.", "From 0.93 eV to 3.09 eV, ε₁ is negative for one polarisation and positive for another, and that is the widest of several such stretches. But to count as hyperbolic it has to be larger in size than ε₂ in both, and no such range is 0.05 eV wide. Within that stretch it comes nearest at 1.46 eV, where ε is −23 + 26i across c and 9.4 + 10i along c."]}, "run_times": {"this_property": ["r²SCAN single point with independent-particle optics (8 atoms, 507 k-points, 104 bands, k·p interpolation between the k-points): 88 s on 4 vCPUs (Intel Xeon)."]}}